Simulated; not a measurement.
{"formula": "C7H3Cl2NO", "space_group": "P-1", "property": "electric field gradients and quadrupole couplings", "method": {"name": "r²SCAN+rVV10", "program": "dft", "known_error": "In our tests on 74 crystals, 83 quadrupole couplings of various elements lay typically 10% from the measured ones, and within 25% four times in five, though small ones can be far off."}, "notes": ["The gradients are for atoms at rest. Vzz is the tensor's principal value of largest size. A coupling is the size of eQVzz/h, for the isotope's tabulated quadrupole moment Q (Stone, IAEA, INDC(NDS)-0833, 2021). A site's number counts its element's sites in the structure's order.", "Our tests had no ²H, and no ¹⁴N in a molecule. Where water or a CH₃, NH₃ or NH₄ group turns, a measured coupling is an average, and can be far smaller.", "The remaining notes are on the crystal's structure and ground state.", "In a crystal of molecules, the gap in r²SCAN+rVV10 was typically 35 to 45% narrower than by G₀W₀ in our tests."], "caution": "Some of these results are doubtful; see the notes after them.", "structure": {"cell": {"a": 7.139, "b": 8.918, "c": 12.017, "alpha": 78.49, "beta": 75, "gamma": 73.76}, "sites": [["C", "2i", 0.1144, 0.2554, 0.143], ["C", "2i", 0.1445, 0.4057, 0.1215], ["C", "2i", 0.1758, 0.0005, 0.0773], ["C", "2i", 0.1997, 0.1566, 0.0569], ["C", "2i", 0.235, 0.1707, 0.435], ["C", "2i", 0.2428, 0.0112, 0.4577], ["C", "2i", 0.2484, 0.4092, 0.4997], ["C", "2i", 0.2498, 0.2468, 0.5222], ["C", "2i", 0.2524, 0.465, 0.0142], ["C", "2i", 0.2636, 0.9233, 0.5667], ["C", "2i", 0.2745, 0.1623, 0.631], ["C", "2i", 0.2828, 0.0031, 0.6516], ["C", "2i", 0.3101, 0.2111, 0.9494], ["C", "2i", 0.3325, 0.3635, 0.9285], ["H", "2i", 0.0236, 0.2165, 0.225], ["H", "2i", 0.2218, 0.2351, 0.3499], ["H", "2i", 0.2173, 0.6761, 0.0508], ["H", "2i", 0.2572, 0.7193, 0.5316], ["H", "2i", 0.2909, 0.2207, 0.6974], ["H", "2i", 0.3763, 0.1345, 0.8829], ["O", "2i", 0.2672, 0.7713, 0.5945], ["O", "2i", 0.2815, 0.609, 0.9886], ["N", "2i", 0.16, 0.872, 0.0932], ["N", "2i", 0.2485, 0.5413, 0.4834], ["Cl", "2i", 0.0477, 0.5265, 0.229], ["Cl", "2i", 0.2351, 0.9128, 0.3496], ["Cl", "2i", 0.324, 0.8938, 0.7822], ["Cl", "2i", 0.4597, 0.4339, 0.7948]], "relaxed_in": "r²SCAN+rVV10", "starting_structure": "a measured one from the Crystallography Open Database"}, "values": {"sites": {"C1": {"Vzz_1e21_V_per_m2": 2.55, "asymmetry": 0.28}, "C2": {"Vzz_1e21_V_per_m2": 3.14, "asymmetry": 0.7}, "C3": {"Vzz_1e21_V_per_m2": -3.76, "asymmetry": 0.08}, "C4": {"Vzz_1e21_V_per_m2": -1.49, "asymmetry": 0.4}, "C5": {"Vzz_1e21_V_per_m2": 2.51, "asymmetry": 0.26}, "C6": {"Vzz_1e21_V_per_m2": 3.04, "asymmetry": 0.73}, "C7": {"Vzz_1e21_V_per_m2": -3.69, "asymmetry": 0.07}, "C8": {"Vzz_1e21_V_per_m2": -1.53, "asymmetry": 0.31}, "C9": {"Vzz_1e21_V_per_m2": -2.65, "asymmetry": 0.18}, "C10": {"Vzz_1e21_V_per_m2": -2.63, "asymmetry": 0.12}, "C11": {"Vzz_1e21_V_per_m2": 2.5, "asymmetry": 0.24}, "C12": {"Vzz_1e21_V_per_m2": 2.9, "asymmetry": 0.86}, "C13": {"Vzz_1e21_V_per_m2": 2.5, "asymmetry": 0.21}, "C14": {"Vzz_1e21_V_per_m2": 2.82, "asymmetry": 0.91}, "H1": {"Vzz_1e21_V_per_m2": 2.84, "asymmetry": 0.08, "isotope": "2H", "quadrupole_coupling_size_MHz": 0.196, "highest_NQR_line_MHz": 0.151}, "H2": {"Vzz_1e21_V_per_m2": 2.88, "asymmetry": 0.08, "isotope": "2H", "quadrupole_coupling_size_MHz": 0.199, "highest_NQR_line_MHz": 0.153}, "H3": {"Vzz_1e21_V_per_m2": 3.17, "asymmetry": 0.12, "isotope": "2H", "quadrupole_coupling_size_MHz": 0.219, "highest_NQR_line_MHz": 0.171}, "H4": {"Vzz_1e21_V_per_m2": 3.12, "asymmetry": 0.11, "isotope": "2H", "quadrupole_coupling_size_MHz": 0.216, "highest_NQR_line_MHz": 0.168}, "H5": {"Vzz_1e21_V_per_m2": 2.86, "asymmetry": 0.08, "isotope": "2H", "quadrupole_coupling_size_MHz": 0.197, "highest_NQR_line_MHz": 0.152}, "H6": {"Vzz_1e21_V_per_m2": 2.85, "asymmetry": 0.07, "isotope": "2H", "quadrupole_coupling_size_MHz": 0.197, "highest_NQR_line_MHz": 0.151}, "O1": {"Vzz_1e21_V_per_m2": 14.9, "asymmetry": 0.42, "isotope": "17O", "quadrupole_coupling_size_MHz": 9.25, "highest_NQR_line_MHz": 2.69}, "O2": {"Vzz_1e21_V_per_m2": 14.9, "asymmetry": 0.45, "isotope": "17O", "quadrupole_coupling_size_MHz": 9.22, "highest_NQR_line_MHz": 2.67}, "N1": {"Vzz_1e21_V_per_m2": -6.98, "asymmetry": 0.27, "isotope": "14N", "quadrupole_coupling_size_MHz": 3.45, "highest_NQR_line_MHz": 2.82}, "N2": {"Vzz_1e21_V_per_m2": -7.06, "asymmetry": 0.26, "isotope": "14N", "quadrupole_coupling_size_MHz": 3.49, "highest_NQR_line_MHz": 2.84}, "Cl1": {"Vzz_1e21_V_per_m2": 36.3, "asymmetry": 0.11, "Vzz_axis": "towards a neighbouring C", "isotope": "35Cl", "quadrupole_coupling_size_MHz": 71.6, "highest_NQR_line_MHz": 35.9}, "Cl2": {"Vzz_1e21_V_per_m2": 36.1, "asymmetry": 0.11, "Vzz_axis": "towards a neighbouring C", "isotope": "35Cl", "quadrupole_coupling_size_MHz": 71.3, "highest_NQR_line_MHz": 35.7}, "Cl3": {"Vzz_1e21_V_per_m2": 36.7, "asymmetry": 0.16, "Vzz_axis": "towards a neighbouring C", "isotope": "35Cl", "quadrupole_coupling_size_MHz": 72.4, "highest_NQR_line_MHz": 36.4}, "Cl4": {"Vzz_1e21_V_per_m2": 36.9, "asymmetry": 0.13, "Vzz_axis": "towards a neighbouring C", "isotope": "35Cl", "quadrupole_coupling_size_MHz": 73.0, "highest_NQR_line_MHz": 36.6}}}, "ground_state": {"method": "r²SCAN+rVV10", "program": "dft", "energy_above_hull_meV_per_atom": 298, "magnetic_order": "none"}, "notes_on_the_results": {"notes": ["By Löwdin's projections, Cl1's p orbital along the axis of Vzz holds 1.26 electrons, and the two across it 1.93 each on average; Cl3's p orbital along the axis of Vzz holds 1.25 electrons, and the two across it 1.93 each on average; Cl4's p orbital along the axis of Vzz holds 1.25 electrons, and the two across it 1.93 each on average. These counts move charge from anions to cations, so they compare only between sites with like neighbours, and to about 0.03 electron. In our tests such counts followed large changes of a gradient, but not always those of about 10%.", "Where the asymmetry is near 1, Vzz's sign and axis say little.", "The remaining notes are on the crystal's structure and ground state.", "Its volume ends 5% smaller than in the measured structure from which it began. The calculation leaves out thermal and zero-point expansion."]}, "run_times": {"this_property": ["r²SCAN+rVV10 single point with electric field gradients (56 atoms, 72 k-points): 30 s on 16 vCPUs (AMD EPYC).", "r²SCAN+rVV10 single point (56 atoms, 72 k-points): 43 s on 16 vCPUs (AMD EPYC).", "Together these used 19 vCPU-minutes."]}}